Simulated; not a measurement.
{"formula": "Ba4MgZn3", "space_group": "P4/mmm", "property": "relaxed structure and formation energy", "method": {"name": "r²SCAN", "program": "dft", "known_error": "On alloys and other crystals with few anions or none in our tests, it missed measured formation enthalpies by 0.05 eV per atom and volumes by 1.5% on average. Its competing phases and elements may have used any of our builds. Put on one zero, their energies agreed within 0.13 meV per atom in nine of ten, but about one magnetic run in fifty ended in another state."}, "notes": ["A learned potential took the relaxation's first steps, and DFT finished it. No distortion of lower symmetry was looked for, except any that an order of spins or orbitals brings, so the crystal may be unstable against one.", "The hull is built from a list of measured and predicted phases of these elements, in the same method. Most of those were relaxed by a learned potential and then loosely by DFT, which in a few left the potential's cell as it was.", "The states at the Fermi level are averaged over about 0.1 eV.", "A label such as Zn1 counts that element's sites, in the structure's order.", "The formation energy is relative to bcc Ba, hcp Mg and hcp Zn.", "Our list of phases has no other structure of this formula, so none was compared."], "structure": {"cell": {"a": 5.87, "c": 8.32}, "sites": [["Ba", "4i", 0, 0.5, 0.2618], ["Mg", "1a", 0, 0, 0], ["Zn", "1b", 0, 0, 0.5], ["Zn", "1c", 0.5, 0.5, 0], ["Zn", "1d", 0.5, 0.5, 0.5]], "relaxed_in": "r²SCAN", "before_relaxation": {"source": "a calculated one from the Alexandria database", "space_group": "P4/mmm", "cell": {"a": 5.878, "c": 8.417}, "sites": [["Ba", "4i", 0, 0.5, 0.2606], ["Mg", "1a", 0, 0, 0], ["Zn", "1b", 0, 0, 0.5], ["Zn", "1c", 0.5, 0.5, 0], ["Zn", "1d", 0.5, 0.5, 0.5]]}}, "values": {"formation_energy_eV_per_atom": -0.113, "energy_above_hull_meV_per_atom": 52, "cohesive_energy_eV_per_atom": 1.9, "band_gap_eV": 0.0, "states_at_fermi_level_per_eV_per_atom": 0.71, "unenhanced_sommerfeld_coefficient_mJ_per_K2_per_mol_of_atoms": 1.68, "density_g_per_cm3": 4.46, "volume_Å3_per_atom": 35.83, "magnetic_order": "none", "dimensions_of_bonding": 3, "is_polar": false, "nearest_neighbours_Å": {"Ba–Zn": 3.54, "Ba–Mg": 3.65}, "neighbours": {"Ba": "6 Zn (4 at 3.54 and 2 at 3.65 Å), 2 Mg at 3.65 Å and 5 Ba (1 at 3.96 and 4 at 4.15 Å)", "Mg": "8 Ba at 3.65 Å", "Zn1": "8 Ba at 3.54 Å [cube]", "Zn2": "8 Ba at 3.65 Å", "Zn3": "8 Ba at 3.54 Å [cube]"}, "lowest_mixture_of_other_formulas": [{"formula": "Ba2Zn", "space_group": "I4/mmm", "share_of_atoms": 0.422, "formation_energy_eV_per_atom": -0.149, "structure_is_from": "the Materials Project"}, {"formula": "Ba2Zn3", "space_group": "Immm", "share_of_atoms": 0.391, "formation_energy_eV_per_atom": -0.215, "structure_is_from": "Alexandria"}, {"formula": "BaMg2", "space_group": "P6_3/mmc", "share_of_atoms": 0.188, "formation_energy_eV_per_atom": -0.097, "structure_is_from": "the Materials Project"}], "energy_above_that_mixture_meV_per_atom": 52}, "notes_on_the_results": {"notes": ["No lower state came from starting with parallel or opposed spins."]}, "run_times": {"relaxation_and_ground_state": ["The learned potential PET-MAD, first guess at the structure, which DFT may not use (8 atoms): 11 s on 4 vCPUs (AMD EPYC).", "r²SCAN single point, 8 runs (8 atoms): from 8 s (108 k-points, light settings) to 23 s (36 k-points, spin-polarised) on 4 vCPUs (AMD EPYC), summing to 1.9 min.", "r²SCAN single point, 2 runs (16 atoms, 54 k-points, spin-polarised, light settings): 8 to 9 s each on 16 vCPUs (AMD EPYC).", "r²SCAN relaxation (8 atoms, 150 k-points, 4 steps): 19 s on 4 vCPUs (AMD EPYC).", "r²SCAN relaxation (8 atoms, 294 k-points, 5 steps): 12 s on 16 vCPUs (AMD EPYC).", "r²SCAN single point with band energies (8 atoms, 150 k-points, bands at 97 k-points): 8 s on 16 vCPUs (AMD EPYC).", "Together these used 20 vCPU-minutes."]}}